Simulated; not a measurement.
{"material": "amorphous SiO₂/largely crystalline HfO₂ with an oxide layer of 50% La and 50% Zr, at 3.6×10¹⁴ cations/cm²", "family": "thinner and thicker dipole layers between amorphous silica and largely crystalline hafnia", "design": {"dopant": "La", "codopant": "Zr", "share": 50, "cations": 4}, "added_cations_1e14_per_cm2": {"La": 1.81, "Zr": 1.81}, "method": "Learned potentials made this structure. NEP89 quenched the two films, and PET-MAD relaxed them, and then, with every mass set to 25 u, melted the middle of the stack at 5000 K, held it at 3200 K for 4.5 ps, cooled it to 1400 K in 9 ps and then to 100 K, and relaxed it. r²SCAN at 500 eV (PAW, Γ point, dipole correction) then relaxed it for up to 12 steps, towards 0.12 eV/Å. Atoms tagged 0 stayed where the potentials put them, and those tagged 2 moved as one body. The undoped stacks' and crystalline oxides' values were calculated beforehand in the DFT code, with the same PAW files. A threshold shift is the vacuum step of a blank, which is the same stack with a layer of HfO₂, less this stack's. The blank's layer has as many cations as this one. What HSE06 adds to the blank is taken from a blank with eight. No cell was tested for whether bonds still join the silica to the hafnia.", "check_against_measurements": "At this dose the method failed its check. With La, Al and Y, mean shifts from the blank were 0.165 V off, where predicting no shift gives 0.166, though the three came out in the measured order. From the stack with no layer, which wasn't the check's zero, they were 0.05 V off. The measured values were interpolated or scaled from other doses, and the other elements and quantities are unchecked at this one. Measured with La alone, in other stacks: −55 mV for each 10¹⁴/cm² (Suarez-Segovia et al., IEEE Electron Device Letters), and −0.35 V from a cap of unknown dose (Sato et al., VLSI Symposium 2008). No measured shift was compared for Zr.", "limits": "There is no silicon channel, gate metal or fixed charge, and the layer was put at the interface by hand. The potentials have no explicit long-range electrostatics. PET-MAD's energies favour large dipoles more than r²SCAN's do, so it probably exaggerates differences between layers. The slab's free faces can set its gap. The melt's height is fixed by an assumed volume for each oxide, which the added thickness mostly repeats.", "note": "This is one small glass. Its step scatters from glass to glass by 0.6 to 1.2 V, depending on the layer, so only the mean of many is a prediction. A state's shares are as the DFT code divides it among the atoms, and another division would give other shares.", "zero_of_the_shifts": "The blank only adds HfO₂ to HfO₂, which should shift nothing, yet its vacuum step lies 0.21 ± 0.05 V from that of the stack with no layer, for an unknown cause. So the zero of these shifts is unsure by about that much, and those from the blank were mostly more negative than the measured ones.", "threshold_shift_of_all_cells_V": {"mean": -0.257, "standard_error": 0.071, "cells": 127, "mean_from_the_stack_with_no_layer": -0.046}, "r2SCAN": {"vacuum_step_hafnia_less_silica_eV": -2.071, "slab_gap_eV": 3.936, "highest_filled_state_shares": {"O": 0.95, "Si": 0.0, "Hf": 0.04, "La": 0.0, "Zr": 0.0}, "lowest_empty_state_shares": {"O": 0.47, "Si": 0.0, "Hf": 0.52, "La": 0.0, "Zr": 0.0}, "threshold_shift_V": 1.085, "largest_force_left_eV_per_angstrom": 0.11, "dopants": {"La": {"effective_coordination_number": 4.68, "oxygen_bond_angstrom": 2.394, "share_of_its_oxygens_on_Si": 0.8, "share_of_its_oxygens_on_Hf": 0.3}, "Zr": {"effective_coordination_number": 4.91, "oxygen_bond_angstrom": 2.069, "share_of_its_oxygens_on_Si": 0.36, "share_of_its_oxygens_on_Hf": 0.64}}, "Si_O_Si_bridges": 41, "oxygens_on_one_Si": 14, "O_O_bonds": 0}, "structure_from_the_learned_potentials": {"cell_angstrom": [10.5, 10.5, 28.0], "elements": "O O Si O O O O O O Si Si O Si Si Si O O O Si O O O Si O O O Si Si O O Si O O O Si O Si O O Si O O O O O Si O Si O Si Si O O Si Si Si O O O O O Si O O O O Si Si O O O O Hf Hf O Hf O O Hf O Hf O O Hf Hf O Hf O Hf O O O O O O Hf O O O O O Hf O Hf O O Hf Hf O O Hf O O O O O O O O O Hf O O O O Hf O O Hf Hf Hf O O Hf O Hf Hf O O O O O Hf O La O La O Zr O O O Zr O O", "tags": "10000100011111010100010000011110100100011101110110011100100100010010101011121212111122212122221111112211112121212221212212112212111122222222112211111111111", "positions_angstrom": [[5.21, 4.466, 10.157], [2.27, 1.735, 8.396], [4.449, 5.534, 6.198], [8.019, 7.15, 5.205], [8.524, 3.012, 6.43], [8.291, 4.401, 10.848], [5.318, 6.712, 5.457], [0.569, 9.319, 8.646], [6.514, 10.289, 7.696], [3.154, 0.842, 9.496], [6.749, 6.671, 13.14], [7.476, 2.018, 9.892], [2.53, 5.137, 12.164], [9.841, 1.419, 12.269], [6.81, 8.898, 8.513], [5.851, 2.62, 11.851], [5.598, 1.404, 5.833], [8.336, 9.043, 9.161], [6.651, 0.181, 6.098], [6.735, 7.722, 7.403], [9.37, 0.597, 7.849], [6.076, 0.129, 14.238], [8.494, 4.187, 7.543], [1.124, 5.967, 8.321], [9.398, 8.479, 6.896], [2.342, 7.92, 7.174], [1.857, 1.486, 6.808], [8.742, 3.129, 10.003], [4.727, 1.244, 9.833], [8.367, 6.436, 13.181], [5.243, 4.131, 11.756], [7.057, 4.287, 8.243], [4.188, 8.965, 11.628], [2.818, 5.676, 6.104], [5.484, 4.293, 8.588], [1.896, 4.97, 10.664], [4.62, 2.615, 6.33], [8.17, 0.663, 5.661], [8.886, 5.684, 7.126], [6.108, 1.501, 10.683], [10.459, 3.841, 15.143], [5.821, 8.572, 9.71], [1.88, 10.378, 6.576], [3.118, 0.643, 14.009], [9.88, 2.483, 11.031], [1.282, 6.28, 9.898], [4.791, 5.529, 7.793], [2.955, 7.912, 11.474], [6.413, 0.031, 11.357], [1.972, 9.331, 7.809], [1.638, 6.504, 6.854], [8.527, 1.692, 13.179], [3.707, 4.036, 12.299], [5.763, 9.042, 11.258], [9.27, 1.555, 6.526], [6.573, 7.714, 5.783], [10.478, 6.731, 10.738], [0.367, 1.914, 6.249], [4.869, 4.063, 5.598], [6.052, 5.303, 12.559], [4.868, 2.918, 7.932], [9.285, 6.987, 6.244], [3.149, 9.836, 8.801], [6.638, 7.986, 12.125], [9.59, 3.572, 8.571], [6.321, 9.27, 5.311], [3.969, 4.105, 15.472], [9.541, 9.507, 8.152], [2.408, 0.837, 10.922], [3.066, 2.214, 6.011], [2.459, 7.441, 10.007], [0.346, 6.641, 5.853], [1.378, 0.332, 18.283], [8.355, 5.258, 18.417], [9.812, 6.489, 19.134], [3.106, 0.736, 21.257], [2.68, 3.03, 15.696], [8.355, 9.828, 20.779], [4.684, 4.765, 18.686], [6.604, 7.423, 22.792], [9.576, 8.626, 19.093], [3.154, 0.287, 19.153], [5.721, 8.637, 17.483], [7.901, 0.583, 14.762], [10.105, 5.984, 21.269], [3.101, 4.61, 22.742], [8.359, 3.319, 22.365], [7.046, 1.421, 16.34], [4.857, 8.571, 22.363], [4.993, 3.163, 14.646], [1.357, 7.1, 20.976], [4.854, 1.854, 20.972], [4.856, 7.102, 20.974], [3.103, 9.86, 22.725], [0.682, 8.89, 17.994], [5.046, 10.243, 18.419], [0.401, 7.251, 15.336], [4.416, 0.664, 16.862], [9.536, 0.978, 16.156], [1.244, 5.107, 13.161], [10.104, 7.422, 22.791], [3.106, 5.983, 21.269], [3.084, 5.752, 19.166], [8.333, 1.435, 17.857], [1.456, 0.153, 16.315], [6.701, 0.731, 19.036], [6.605, 5.986, 21.266], [1.733, 3.974, 18.743], [10.109, 2.169, 22.785], [0.958, 2.304, 17.774], [8.356, 8.574, 22.363], [3.491, 3.187, 18.77], [8.36, 4.578, 20.786], [1.36, 1.854, 20.967], [1.351, 9.825, 20.778], [8.375, 9.114, 15.04], [6.608, 9.866, 22.735], [1.243, 5.097, 17.28], [4.861, 9.826, 20.779], [10.11, 4.612, 22.743], [0.896, 2.115, 15.594], [3.106, 2.166, 22.792], [6.545, 5.636, 19.141], [6.23, 7.129, 14.592], [4.851, 4.576, 20.786], [4.855, 3.319, 22.367], [0.593, 1.817, 13.303], [6.606, 4.612, 22.737], [1.238, 5.453, 15.341], [4.682, 1.236, 15.024], [7.085, 7.906, 16.219], [8.589, 3.33, 18.104], [8.354, 7.102, 20.974], [10.107, 0.734, 21.259], [6.605, 2.172, 22.788], [1.356, 8.569, 22.363], [6.605, 0.737, 21.26], [3.108, 7.42, 22.795], [10.105, 9.864, 22.734], [8.357, 1.853, 20.972], [0.324, 9.74, 14.057], [9.92, 0.416, 19.094], [1.358, 3.318, 22.365], [1.356, 4.574, 20.783], [9.47, 4.466, 12.754], [10.141, 10.478, 11.67], [9.791, 8.265, 12.272], [1.714, 8.651, 12.189], [1.807, 0.141, 12.688], [8.551, 8.906, 17.551], [3.318, 6.566, 12.283], [3.196, 5.416, 14.94], [10.446, 9.122, 15.852], [4.814, 4.604, 16.761], [7.952, 6.258, 16.812]]}, "structure_after_r2SCAN": {"cell_angstrom": [10.5, 10.5, 28.0], "elements": "O O Si O O O O O O Si Si O Si Si Si O O O Si O O O Si O O O Si Si O O Si O O O Si O Si O O Si O O O O O Si O Si O Si Si O O Si Si Si O O O O O Si O O O O Si Si O O O O Hf Hf O Hf O O Hf O Hf O O Hf Hf O Hf O Hf O O O O O O Hf O O O O O Hf O Hf O O Hf Hf O O Hf O O O O O O O O O Hf O O O O Hf O O Hf Hf Hf O O Hf O Hf Hf O O O O O Hf O La O La O Zr O O O Zr O O", "tags": "10000100011111010100010000011110100100011101110110011100100100010010101011121212111122212122221111112211112121212221212212112212111122222222112211111111111", "positions_angstrom": [[5.218, 4.437, 10.154], [2.27, 1.735, 8.396], [4.449, 5.534, 6.198], [8.019, 7.15, 5.205], [8.524, 3.012, 6.43], [8.297, 4.298, 10.868], [5.318, 6.712, 5.457], [0.569, 9.319, 8.646], [6.514, 10.289, 7.696], [3.167, 0.838, 9.48], [6.768, 6.588, 13.081], [7.505, 1.956, 9.84], [2.558, 5.021, 12.104], [9.908, 1.329, 12.191], [6.81, 8.898, 8.513], [5.9, 2.548, 11.812], [5.598, 1.404, 5.833], [8.334, 9.045, 9.158], [6.651, 0.181, 6.098], [6.735, 7.722, 7.403], [9.37, 0.597, 7.849], [6.156, 0.019, 14.107], [8.494, 4.187, 7.543], [1.124, 5.967, 8.321], [9.398, 8.479, 6.896], [2.342, 7.92, 7.174], [1.857, 1.486, 6.808], [8.765, 3.063, 9.976], [4.746, 1.217, 9.804], [8.38, 6.337, 13.159], [5.266, 4.047, 11.734], [7.057, 4.287, 8.243], [4.225, 8.877, 11.653], [2.818, 5.676, 6.104], [5.484, 4.293, 8.588], [1.952, 4.896, 10.596], [4.62, 2.615, 6.33], [8.17, 0.663, 5.661], [8.886, 5.684, 7.126], [6.14, 1.442, 10.632], [10.537, 3.706, 15.099], [5.81, 8.536, 9.689], [1.88, 10.378, 6.576], [3.173, 0.566, 13.961], [9.927, 2.408, 10.971], [1.329, 6.23, 9.888], [4.791, 5.529, 7.793], [3.006, 7.808, 11.48], [6.436, -0.03, 11.307], [1.972, 9.331, 7.809], [1.638, 6.504, 6.854], [8.608, 1.632, 13.123], [3.725, 3.915, 12.26], [5.791, 8.98, 11.24], [9.27, 1.555, 6.526], [6.573, 7.714, 5.783], [10.53, 6.664, 10.736], [0.367, 1.914, 6.249], [4.869, 4.063, 5.598], [6.065, 5.217, 12.539], [4.868, 2.918, 7.932], [9.285, 6.987, 6.244], [3.149, 9.836, 8.801], [6.688, 7.903, 12.066], [9.59, 3.572, 8.571], [6.321, 9.27, 5.311], [4.039, 3.999, 15.36], [9.541, 9.507, 8.152], [2.436, 0.807, 10.911], [3.066, 2.214, 6.011], [2.511, 7.385, 10.003], [0.346, 6.641, 5.853], [1.45, 0.201, 18.176], [8.435, 5.132, 18.266], [9.877, 6.359, 19.0], [3.192, 0.618, 21.12], [2.774, 2.908, 15.616], [8.441, 9.71, 20.641], [4.772, 4.673, 18.549], [6.69, 7.305, 22.654], [9.622, 8.5, 18.986], [3.233, 0.171, 19.025], [5.789, 8.493, 17.39], [7.973, 0.454, 14.652], [10.191, 5.866, 21.131], [3.187, 4.492, 22.605], [8.445, 3.201, 22.228], [7.117, 1.315, 16.213], [4.943, 8.453, 22.225], [5.073, 3.071, 14.533], [1.443, 6.982, 20.839], [4.94, 1.737, 20.834], [4.942, 6.984, 20.836], [3.189, 9.742, 22.588], [0.722, 8.763, 17.893], [5.119, 10.106, 18.306], [0.428, 7.144, 15.205], [4.533, 0.531, 16.75], [9.61, 0.821, 16.067], [1.263, 4.98, 13.091], [10.19, 7.304, 22.654], [3.192, 5.865, 21.131], [3.174, 5.651, 19.028], [8.397, 1.301, 17.732], [1.536, 0.017, 16.227], [6.781, 0.592, 18.907], [6.691, 5.868, 21.128], [1.822, 3.852, 18.611], [10.195, 2.052, 22.648], [1.045, 2.175, 17.672], [8.442, 8.456, 22.226], [3.586, 3.09, 18.634], [8.446, 4.46, 20.648], [1.446, 1.736, 20.829], [1.437, 9.708, 20.641], [8.419, 8.984, 14.943], [6.694, 9.748, 22.597], [1.299, 4.995, 17.179], [4.947, 9.709, 20.642], [10.196, 4.494, 22.606], [0.993, 1.98, 15.487], [3.192, 2.048, 22.654], [6.643, 5.538, 19.01], [6.218, 7.055, 14.517], [4.937, 4.458, 20.649], [4.941, 3.201, 22.23], [0.66, 1.708, 13.234], [6.692, 4.495, 22.599], [1.292, 5.354, 15.242], [4.78, 1.135, 14.92], [7.137, 7.775, 16.115], [8.628, 3.193, 17.992], [8.44, 6.985, 20.837], [10.193, 0.617, 21.121], [6.691, 2.054, 22.65], [1.442, 8.452, 22.226], [6.691, 0.619, 21.123], [3.194, 7.302, 22.657], [10.191, 9.746, 22.596], [8.443, 1.736, 20.835], [0.351, 9.678, 13.999], [9.99, 0.297, 18.972], [1.444, 3.201, 22.227], [1.442, 4.457, 20.646], [9.448, 4.327, 12.774], [10.157, 10.375, 11.613], [9.82, 8.148, 12.274], [1.767, 8.529, 12.217], [1.876, 0.025, 12.64], [8.594, 8.769, 17.455], [3.36, 6.442, 12.255], [3.245, 5.308, 14.852], [10.501, 9.016, 15.777], [4.898, 4.522, 16.631], [8.024, 6.114, 16.657]]}, "run_times": ["melt and quench of 2 cells with the learned potential PET-MAD, 64 runs (155 atoms): 3,767 to 5,596 s each on 4 vCPUs (AMD EPYC, Intel Xeon).", "r²SCAN relaxation, 128 runs (155 atoms): 109 to 782 s each on 16 vCPUs (AMD EPYC, Intel Xeon).", "HSE06 single point, 3 runs (155 atoms): 532 to 714 s each on 16 vCPUs (AMD EPYC, Intel Xeon)."]}